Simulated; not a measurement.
{"formula": "SrErNpO6", "space_group": "P-31c", "property": "effective masses", "method": {"name": "r²SCAN without spin–orbit coupling or phonons, as the bare bands' conductivity masses, averaged over each edge's carriers at 300 K", "program": "Our DFT code and BoltzTraP2 26.3.1"}, "notes": ["A carrier's mass is the harmonic mean over directions.", "The distance to the next band is the least at one k-point, among the states within 0.1 eV of the edge.", "A density-of-states mass gives the effective density of states at 300 K, and can lie under the conductivity mass where a band isn't parabolic.", "Real 4f levels, which are left out, can lie within the gap, and then take the place of a band edge.", "Values are capped at 50 mₑ. A heavier mass is only rough, and the interpolation's noise can make it far too light.", "In reality an actinide's 5f bands are much changed by spin–orbit coupling and by correlation, which are left out, so the figures for any edge that is made of them are only a rough guide.", "Coordinates of k are in the reciprocal axes of the conventional cell.", "The remaining notes are on the crystal's structure and ground state.", "Er is calculated as trivalent, with its 4f electrons held in the core, so their moment and levels are left out. Its PAW file is pslibrary's, regenerated with an added f projector that was set by agreement with VASP.", "Where empty 5f levels set the gap, that in r²SCAN can be far narrower than a hybrid functional's, and we haven't tested it against measurement.", "With spin–orbit coupling a gap in r²SCAN is usually too narrow, so it needn't be nearer the real one than the gap without.", "The ground state's values with spin–orbit coupling are our DFT code's without it, plus the changes that VASP finds in r²SCAN, since our DFT code can't add it with our PAW files that hold 4f electrons in the core."], "caution": "Some of these results are doubtful; see the notes after them.", "values": {"electron_mass_mₑ": "over 50", "electron_masses_by_direction_mₑ": {"in the ab plane": "over 50", "along c": "over 50"}, "electron_density_of_states_mass_mₑ": 34, "effective_density_of_conduction_states_at_300_K_per_cm3": 4.9e+21, "conduction_bottom_at": "Γ", "distance_to_the_next_conduction_band_eV": 0.0, "hole_mass_mₑ": 5.1, "hole_masses_by_direction_mₑ": {"in the ab plane": 7.2, "along c": 3.2}, "hole_density_of_states_mass_mₑ": 7.8, "effective_density_of_valence_states_at_300_K_per_cm3": 5.4e+20, "valence_top_at": "near k = (0.32, 0.32, 0.12)", "distance_to_the_next_valence_band_eV": 0.01}, "structure": {"cell": {"a": 5.758, "c": 10.038}, "sites": [["Sr", "2b", 0, 0, 0], ["Er", "2c", "1/3", "2/3", 0.25], ["Np", "2d", "2/3", "1/3", 0.25], ["O", "12i", 0.0274, 0.3817, 0.643]], "relaxed_in": "r²SCAN", "starting_structure": "a calculated one from the Alexandria database"}, "ground_state": {"method": "r²SCAN", "program": "our DFT code", "energy_above_hull_meV_per_atom": 96, "magnetic_order_without_4f_moments": "none"}, "notes_on_the_results": {"notes": ["Electrons, whose edge lies at Γ: 240 mₑ in the ab plane and 270 along c, with a harmonic mean of 250. Their density-of-states mass, with all bands and valleys, is 33.5 mₑ. At the edge's own wavevector, the next band lies 0.03 eV higher. Among the states within 0.1 eV of the edge, that vertical distance falls to zero.", "HSE06 puts the valence top at Γ, so the holes' masses may differ from these.", "The gap of these bands, 1.52 eV, is well under HSE06's with spin–orbit coupling, 2.86, so their edges may be other states than the real ones, or have other shapes.", "The remaining notes are on the crystal's structure and ground state.", "The ground state's band edges weren't searched for again with spin–orbit coupling, so its gap with that may be too wide."], "on_the_method": {"known_error": "We have no test on bands as narrow as its electrons' and holes', whose masses depend strongly on the functional, and whose real carriers often hop as small polarons."}}, "run_times": {"this_property": ["Our DFT code, r²SCAN single point with band energies, 2 runs (18 atoms, 48 k-points): 17 s (bands at 1 k-point) and 30 s (bands at 28 k-points) on 4 vCPUs (Intel Xeon).", "Our DFT code, r²SCAN single point with band energies, 4 runs (18 atoms, 48 k-points): from 17 s (bands at 147 k-points) to 49 s (bands at 320 k-points) on 16 vCPUs (Intel Xeon), summing to 2.1 min.", "BoltzTraP2, band interpolation and Boltzmann transport (18 atoms, 8 bands, 312 irreducible k-points): 8 s on 4 vCPUs (AMD EPYC).", "Together these used 38 vCPU-minutes."]}}